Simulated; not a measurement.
{"material": "amorphous In₃₇Sn₃₆Zn₂₇ oxide", "family": "amorphous oxide semiconductors", "design": {"base": "Zn", "second": "Sn", "second_percent": 36, "third": "In", "third_percent": 37, "fourth": null, "fourth_percent": 0}, "nominal_atomic_percent": {"In": 14.54, "O": 60.71, "Sn": 14.15, "Zn": 10.61}, "method": "One cell of this glass, which learned potentials quenched from the melt and DFT then relaxed. One cell's values scatter about the glass's. Springs kept the hot anions from pairing. So fast a quench leaves more disorder than a real glass has, and the composition may really crystallise or unmix. VASP then calculated the cells in r²SCAN+rVV10 at one k-point, without spin. A cell counts as relaxed if no force is over 0.15 eV/Å. A learned potential proposes how the ions follow a strain or a field, and directions in which it slides are pinned. That can leave one cell's modulus a fifth too high. The moduli are Voigt's averages, an upper bound. Neighbours are counted within 1.32 times the cation's usual distance to its three nearest anions, and their means are over the cations. The mean bond length averages each kind of bond's median. The formation energy is from the elements' crystals and molecules, whose runs had their own cutoff and k-meshes, with no correction. The electrons' responses are plain r²SCAN's. ε∞ is from our DFT code, by perturbation theory on a 3×3×3 mesh, with the cells as VASP had relaxed them. The ions' part of κ is VASP's, with Born charges from a finite field at one k-point. The spectrum is VASP's, of independent electrons on a 3×3×3 mesh, with the empty bands raised by HSE06's shift. Tauc's line is fitted where α is 30,000 to 200,000 per cm, and no gap is given where it ends well below the cells' lowest transitions. The index is at 633 nm, from our DFT code's ε∞, with that spectrum's dispersion.", "check_against_measurements": {"summary": "Against measurements on dense films and bulk glasses of oxides and oxynitrides, this method's mean error, and its root-mean-square error in a change, were: density 1% low and 5% (45 cases); Young's modulus 18% low and 21% (29 cases); index 1% high and 3% (34 cases); dielectric constant κ 3% low and 37% (76 cases); Tauc gap 13% low and 23% (31 cases, and 1 with no value). Over amorphous materials of all sorts, they were 1% high and 2% for 50 bond lengths, and 1% high and 13% for 53 coordination numbers. No formation energy or thermal conductivity was compared. Those cases had ε∞ from VASP's finite field at one k-point, so the index and κ with our DFT code's ε∞ haven't been compared with measurements.", "properties": {"density": {"bar": "met", "least_change_taken_as_resolved": "12%"}, "Young's modulus": {"bar": "missed, with an error in a change of 21% (23% among films), against a bar of 11% and 64% for predicting no change", "least_change_taken_as_resolved": "26%"}, "refractive index": {"bar": "missed, with an error in a change of 4.1% among films, against a bar of 3.5% and 19% for predicting no change", "least_change_taken_as_resolved": "7%"}, "dielectric constant κ": {"bar": "missed, with an error in a change of 37% (45% among films), against a bar of 15% and 90% for predicting no change", "least_change_taken_as_resolved": "57%"}, "mean bond length": {"bar": "missed, with an error in a change of 2.7% among films, against a bar of 2% and 22% for predicting no change", "least_change_taken_as_resolved": "4%"}, "mean coordination number": {"bar": "missed, with an error in a change of 13% (15% among films), against a bar of 10% and 69% for predicting no change", "least_change_taken_as_resolved": "17%"}}}, "atoms_in_the_cell": {"In": 14, "O": 59, "Sn": 14, "Zn": 10}, "density_g_per_cm3": 6.501, "youngs_modulus_gpa": 118.378, "mean_coordination": 5.474, "mean_bond_length_angstrom": 2.094, "formation_energy_ev_per_atom": -1.719, "static_dielectric_constant": 14.625, "refractive_index": 2.162, "bulk_modulus_gpa": 113.671, "shear_modulus_gpa": 44.623, "electronic_dielectric_constant": 4.369, "hse06_gap_between_levels_at_gamma_ev": 2.114, "failures": [], "structure_from_the_learned_potential": {"cubic_cell_side_angstrom": 10.776, "positions_angstrom": {"In": [[5.853, 0.39, 3.316], [4.902, 2.319, 0.889], [6.399, 8.077, 4.159], [7.366, 2.9, 5.793], [2.205, 0.277, 1.584], [4.265, 4.233, 8.526], [6.949, 6.317, 6.816], [3.511, 8.068, 2.502], [7.272, 3.296, 9.044], [9.425, 5.336, 4.27], [10.634, 3.189, 0.237], [10.298, 9.234, 10.561], [4.451, 1.899, 6.275], [5.586, 7.512, 10.759]], "O": [[2.698, 3.925, 9.889], [0.263, 2.665, 8.764], [10.218, 4.963, 9.909], [2.93, 2.756, 7.566], [8.632, 8.164, 9.574], [8.001, 5.337, 8.459], [8.7, 2.696, 7.515], [1.113, 4.488, 1.591], [8.018, 8.159, 6.795], [1.404, 1.766, 0.287], [0.737, 8.082, 9.089], [3.798, 6.535, 9.709], [1.379, 1.439, 3.195], [2.308, 9.854, 5.729], [0.11, 8.378, 5.912], [5.916, 8.535, 8.88], [1.151, 0.227, 8.061], [3.509, 3.654, 1.976], [7.346, 9.947, 4.286], [6.81, 1.195, 1.575], [5.369, 7.809, 6.07], [9.75, 7.233, 0.958], [1.865, 9.301, 2.648], [6.945, 5.889, 0.13], [4.127, 0.872, 2.095], [1.496, 9.828, 0.047], [8.413, 2.711, 10.696], [2.022, 6.926, 1.008], [4.761, 9.371, 3.694], [3.271, 9.082, 8.54], [2.867, 2.361, 4.979], [6.677, 7.723, 1.972], [8.358, 2.336, 4.049], [6.74, 0.218, 9.274], [6.144, 3.663, 2.089], [9.817, 2.125, 1.918], [4.779, 10.73, 6.919], [8.984, 9.97, 1.185], [5.91, 3.009, 7.381], [5.826, 1.887, 4.765], [3.88, 1.036, 9.829], [4.923, 5.557, 7.097], [2.341, 7.221, 7.017], [8.435, 4.895, 2.433], [3.025, 7.334, 4.409], [8.59, 7.608, 4.044], [0.307, 5.033, 6.481], [10.225, 10.43, 4.186], [0.287, 6.533, 3.801], [8.8, 10.609, 6.8], [8.015, 4.904, 5.693], [4.52, 6.218, 1.569], [5.953, 5.998, 4.096], [5.478, 3.532, 10.077], [0.142, 3.649, 4.077], [4.103, 8.891, 0.522], [2.6, 4.814, 4.874], [9.347, 0.008, 9.303], [0.192, 1.731, 5.924]], "Sn": [[2.967, 5.134, 0.671], [2.108, 1.848, 9.212], [4.852, 10.353, 8.877], [7.962, 2.864, 2.036], [10.235, 1.68, 3.88], [6.454, 5.628, 2.176], [1.442, 6.424, 5.429], [10.076, 1.166, 7.724], [1.438, 9.033, 7.42], [8.772, 6.276, 10.19], [2.48, 8.178, 10.233], [2.052, 3.454, 3.333], [7.847, 9.51, 8.335], [8.988, 9.231, 5.272]], "Zn": [[1.006, 9.149, 4.253], [1.459, 3.434, 6.213], [8.551, 8.4, 2.151], [8.075, 0.549, 0.139], [4.301, 5.914, 5.084], [1.835, 0.793, 5.169], [9.966, 4.461, 7.959], [4.208, 7.322, 7.734], [0.35, 6.294, 1.872], [4.161, 9.283, 5.593]]}}, "structure_relaxed_by_dft": {"cubic_cell_side_angstrom": 10.753, "positions_angstrom": {"In": [[5.841, 0.387, 3.309], [4.898, 2.31, 0.885], [6.392, 8.059, 4.141], [7.352, 2.883, 5.787], [2.204, 0.268, 1.574], [4.233, 4.245, 8.5], [6.948, 6.3, 6.794], [3.506, 8.044, 2.492], [7.244, 3.3, 9.028], [9.416, 5.321, 4.267], [10.613, 3.191, 0.238], [10.276, 9.218, 10.54], [4.437, 1.891, 6.27], [5.58, 7.485, 10.73]], "O": [[2.658, 3.931, 9.854], [0.254, 2.664, 8.738], [10.211, 4.962, 9.893], [2.913, 2.754, 7.548], [8.593, 8.157, 9.566], [7.983, 5.335, 8.44], [8.676, 2.69, 7.504], [1.113, 4.482, 1.6], [8.025, 8.133, 6.795], [1.397, 1.763, 0.291], [0.718, 8.057, 9.066], [3.792, 6.507, 9.68], [1.378, 1.43, 3.18], [2.292, 9.826, 5.715], [0.088, 8.36, 5.923], [5.901, 8.511, 8.852], [1.138, 0.224, 8.053], [3.507, 3.638, 1.966], [7.329, 9.94, 4.29], [6.796, 1.189, 1.568], [5.396, 7.806, 6.056], [9.735, 7.227, 0.952], [1.863, 9.274, 2.639], [6.935, 5.861, 0.132], [4.119, 0.865, 2.094], [1.498, 9.81, 0.033], [8.39, 2.723, 10.673], [2.021, 6.909, 1.006], [4.752, 9.344, 3.672], [3.253, 9.065, 8.518], [2.867, 2.363, 4.968], [6.671, 7.711, 1.964], [8.334, 2.324, 4.039], [6.717, 0.231, 9.248], [6.129, 3.654, 2.091], [9.802, 2.11, 1.908], [4.765, 10.698, 6.909], [8.985, 9.965, 1.203], [5.888, 3.015, 7.368], [5.809, 1.884, 4.758], [3.866, 1.041, 9.81], [4.912, 5.552, 7.072], [2.334, 7.2, 7.017], [8.433, 4.888, 2.422], [3.032, 7.334, 4.415], [8.573, 7.587, 4.045], [0.296, 5.029, 6.461], [10.201, 10.394, 4.167], [0.294, 6.539, 3.802], [8.754, 10.603, 6.781], [8.002, 4.883, 5.676], [4.513, 6.2, 1.573], [5.951, 5.973, 4.089], [5.442, 3.54, 10.057], [0.139, 3.636, 4.07], [4.104, 8.879, 0.499], [2.602, 4.81, 4.842], [9.329, 0.003, 9.279], [0.191, 1.706, 5.905]], "Sn": [[2.962, 5.116, 0.669], [2.093, 1.844, 9.192], [4.83, 10.326, 8.868], [7.949, 2.857, 2.033], [10.21, 1.666, 3.869], [6.451, 5.613, 2.174], [1.451, 6.404, 5.426], [10.047, 1.164, 7.705], [1.427, 9.017, 7.405], [8.758, 6.267, 10.168], [2.468, 8.15, 10.203], [2.052, 3.44, 3.325], [7.818, 9.494, 8.314], [8.965, 9.216, 5.27]], "Zn": [[0.986, 9.09, 4.234], [1.433, 3.406, 6.201], [8.553, 8.388, 2.157], [8.064, 0.551, 0.14], [4.303, 5.886, 5.074], [1.853, 0.776, 5.119], [9.943, 4.452, 7.942], [4.218, 7.328, 7.706], [0.349, 6.291, 1.876], [4.135, 9.239, 5.562]]}}, "run_times": ["r²SCAN response to a field in our DFT code, 4 runs (97 to 104 atoms): 28 to 34 s each on one H100."]}